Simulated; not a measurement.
{"material": "amorphous SiO₂/largely crystalline HfO₂ with an oxide layer of Hg, at 3.6×10¹⁴ cations/cm²", "family": "thinner and thicker dipole layers between amorphous silica and largely crystalline hafnia", "design": {"dopant": "Hg", "codopant": null, "share": 50, "cations": 4}, "added_cations_1e14_per_cm2": {"Hg": 3.63}, "method": "Learned potentials made this structure. NEP89 quenched the two films, and PET-MAD relaxed them, and then, with every mass set to 25 u, melted the middle of the stack at 5000 K, held it at 3200 K for 4.5 ps, cooled it to 1400 K in 9 ps and then to 100 K, and relaxed it. r²SCAN at 500 eV (PAW, Γ point, dipole correction) then relaxed it for up to 12 steps, towards 0.12 eV/Å. Atoms tagged 0 stayed where the potentials put them, and those tagged 2 moved as one body. The undoped stacks' and crystalline oxides' values were calculated beforehand in the DFT code, with the same PAW files. A threshold shift is the vacuum step of a blank, which is the same stack with a layer of HfO₂, less this stack's. The blank's layer has as many cations as this one. What HSE06 adds to the blank is taken from a blank with eight. No cell was tested for whether bonds still join the silica to the hafnia.", "check_against_measurements": "At this dose the method failed its check. With La, Al and Y, mean shifts from the blank were 0.165 V off, where predicting no shift gives 0.166, though the three came out in the measured order. From the stack with no layer, which wasn't the check's zero, they were 0.05 V off. The measured values were interpolated or scaled from other doses, and the other elements and quantities are unchecked at this one. No measured shift was compared for Hg.", "limits": "There is no silicon channel, gate metal or fixed charge, and the layer was put at the interface by hand. The potentials have no explicit long-range electrostatics. PET-MAD's energies favour large dipoles more than r²SCAN's do, so it probably exaggerates differences between layers. The slab's free faces can set its gap. The melt's height is fixed by an assumed volume for each oxide, which the added thickness mostly repeats.", "note": "This is one small glass. Its step scatters from glass to glass by 0.6 to 1.2 V, depending on the layer, so only the mean of many is a prediction. A state's shares are as the DFT code divides it among the atoms, and another division would give other shares.", "zero_of_the_shifts": "The blank only adds HfO₂ to HfO₂, which should shift nothing, yet its vacuum step lies 0.21 ± 0.05 V from that of the stack with no layer, for an unknown cause. So the zero of these shifts is unsure by about that much, and those from the blank were mostly more negative than the measured ones.", "threshold_shift_of_all_cells_V": {"mean": -0.625, "standard_error": 0.087, "cells": 96, "mean_from_the_stack_with_no_layer": -0.365}, "left_out_of_the_mean_because": "the gap was under 0.2 eV", "r2SCAN": {"vacuum_step_hafnia_less_silica_eV": -1.589, "slab_gap_eV": 0.187, "highest_filled_state_shares": {"O": 0.82, "Si": 0.02, "Hf": 0.03, "Hg": 0.13}, "lowest_empty_state_shares": {"O": 0.95, "Si": 0.0, "Hf": 0.03, "Hg": 0.01}, "threshold_shift_V": -0.026, "largest_force_left_eV_per_angstrom": 0.222, "dopants": {"Hg": {"effective_coordination_number": 2.45, "oxygen_bond_angstrom": 2.203, "share_of_its_oxygens_on_Si": 0.7, "share_of_its_oxygens_on_Hf": 0.5}}, "Si_O_Si_bridges": 41, "oxygens_on_one_Si": 14, "O_O_bonds": 0}, "structure_from_the_learned_potentials": {"cell_angstrom": [10.5, 10.5, 28.0], "elements": "O O Si O O O O Si O O O Si O O O Si O Si Si O O O O O O O Si O Si Si O O O Si O O Si O Si O Si O O O O Si O O Si O Si O O O O Si O O Si O O Si Si O O Si Si O Si Si O O O O Hf O O O O O O O O O Hf Hf O Hf Hf O O Hf O Hf O O O Hf O Hf Hf O O O O O O Hf Hf O O O Hf Hf O O Hf O Hf O O Hf O O O Hf O O O O Hf Hf O Hf O O O Hf O O O O Hf Hf O O Hg O Hg Hg Hg O", "tags": "10001001100001100100101100100110101011111001100111110011100001001111001122121112221222121112211211212121222122111212121122221221111222112111212111111111", "positions_angstrom": [[6.484, 9.065, 9.996], [10.329, 9.98, 5.565], [3.38, 1.358, 6.268], [6.757, 5.049, 8.462], [0.621, 9.175, 10.083], [6.169, 8.656, 5.764], [4.841, 9.188, 7.947], [3.871, 9.27, 12.014], [3.979, 5.489, 12.702], [3.032, 5.545, 5.339], [8.821, 7.913, 5.641], [7.364, 7.682, 6.308], [7.902, 3.769, 6.493], [8.703, 7.574, 10.317], [3.288, 1.899, 10.356], [0.332, 0.782, 6.383], [10.494, 8.426, 7.673], [4.327, 2.045, 9.187], [10.331, 9.633, 8.762], [9.469, 2.91, 8.489], [9.197, 4.111, 10.752], [4.723, 3.605, 9.089], [5.612, 5.863, 10.717], [5.539, 0.956, 9.314], [10.488, 4.592, 6.785], [1.016, 7.548, 5.374], [10.307, 3.553, 9.751], [3.54, 8.05, 6.002], [9.413, 3.357, 6.928], [5.19, 6.397, 12.274], [8.077, 4.469, 12.916], [0.295, 0.471, 7.986], [0.793, 2.643, 10.602], [10.304, 8.426, 6.043], [4.899, 8.041, 12.299], [1.853, 0.997, 5.947], [1.027, 9.459, 11.626], [6.464, 6.345, 13.335], [3.236, 1.371, 13.782], [6.218, 3.621, 15.196], [2.037, 1.943, 11.331], [9.912, 2.078, 6.061], [6.963, 6.157, 6.004], [6.709, 3.522, 10.775], [0.763, 4.762, 9.239], [3.625, 4.202, 6.106], [1.872, 6.428, 7.505], [2.376, 8.632, 12.092], [7.843, 8.498, 9.338], [4.033, 9.668, 10.447], [5.912, 4.535, 9.783], [1.477, 0.489, 11.621], [3.558, 1.579, 7.875], [3.666, 2.724, 5.416], [4.164, 2.139, 14.829], [5.219, 9.852, 9.384], [4.044, 0.085, 12.99], [4.324, 0.111, 5.801], [2.386, 6.914, 6.021], [5.187, 4.408, 6.473], [7.48, 7.823, 7.907], [8.058, 3.381, 11.689], [4.714, 9.126, 6.345], [2.556, 3.998, 7.329], [0.044, 9.202, 12.854], [10.477, 4.846, 15.174], [4.958, 2.95, 16.026], [2.688, 2.475, 12.7], [6.7, 4.818, 6.85], [1.29, 4.928, 7.741], [8.451, 1.898, 12.033], [8.759, 9.82, 9.074], [6.197, 5.612, 22.596], [0.947, 8.366, 20.836], [4.253, 5.401, 18.36], [0.939, 5.638, 20.644], [2.529, 8.18, 15.06], [0.479, 4.678, 16.747], [1.07, 4.777, 14.055], [4.451, 8.368, 20.824], [4.449, 0.393, 20.639], [6.197, 0.362, 22.592], [9.788, 9.218, 15.393], [2.694, 5.613, 22.59], [9.7, 9.486, 21.133], [7.945, 1.649, 22.228], [7.181, 7.12, 15.817], [7.946, 6.898, 22.226], [1.155, 0.46, 18.421], [1.523, 9.904, 16.76], [2.554, 4.467, 19.017], [4.447, 1.65, 22.222], [4.446, 3.116, 20.833], [4.36, 0.554, 18.411], [7.881, 4.804, 16.912], [9.697, 8.05, 22.661], [7.866, 9.17, 17.122], [8.047, 0.131, 18.492], [6.195, 8.053, 22.648], [7.716, 5.684, 18.651], [4.447, 6.903, 22.217], [9.82, 9.902, 19.017], [6.195, 2.803, 22.657], [6.174, 9.881, 18.96], [0.943, 3.114, 20.833], [9.694, 5.609, 22.596], [7.953, 8.363, 20.836], [1.094, 9.518, 14.724], [9.692, 4.232, 21.126], [9.693, 2.801, 22.653], [4.443, 9.574, 16.983], [9.621, 4.329, 18.994], [9.328, 7.709, 16.507], [2.693, 4.234, 21.126], [7.95, 1.913, 17.796], [2.7, 8.052, 22.647], [2.738, 8.263, 17.203], [9.7, 0.36, 22.605], [9.341, 3.211, 17.26], [2.637, 6.84, 18.652], [2.694, 2.802, 22.653], [2.7, 9.485, 21.122], [7.952, 0.387, 20.648], [4.448, 5.638, 20.64], [4.422, 6.97, 16.919], [0.945, 1.649, 22.225], [2.701, 0.361, 22.59], [2.764, 9.544, 18.985], [0.112, 1.774, 17.451], [9.377, 6.858, 18.401], [7.502, 5.056, 14.919], [6.197, 4.234, 21.127], [7.943, 3.109, 20.833], [0.944, 6.9, 22.225], [6.068, 4.471, 19.052], [0.835, 7.311, 16.974], [7.944, 5.637, 20.644], [0.88, 5.809, 18.445], [4.22, 4.196, 16.753], [2.746, 1.613, 18.581], [0.942, 0.391, 20.644], [1.919, 0.75, 14.438], [6.203, 9.485, 21.122], [5.992, 8.277, 17.244], [9.289, 3.682, 15.179], [5.248, 1.815, 17.16], [7.816, 0.205, 12.934], [6.301, 7.073, 18.727], [7.17, 8.56, 14.089], [8.377, 6.276, 11.775], [2.619, 6.256, 14.122], [9.478, 6.188, 15.053]]}, "structure_after_r2SCAN": {"cell_angstrom": [10.5, 10.5, 28.0], "elements": "O O Si O O O O Si O O O Si O O O Si O Si Si O O O O O O O Si O Si Si O O O Si O O Si O Si O Si O O O O Si O O Si O Si O O O O Si O O Si O O Si Si O O Si Si O Si Si O O O O Hf O O O O O O O O O Hf Hf O Hf Hf O O Hf O Hf O O O Hf O Hf Hf O O O O O O Hf Hf O O O Hf Hf O O Hf O Hf O O Hf O O O Hf O O O O Hf Hf O Hf O O O Hf O O O O Hf Hf O O Hg O Hg Hg Hg O", "tags": "10001001100001100100101100100110101011111001100111110011100001001111001122121112221222121112211211212121222122111212121122221221111222112111212111111111", "positions_angstrom": [[6.446, 9.053, 10.014], [10.329, 9.98, 5.565], [3.38, 1.358, 6.268], [6.757, 5.049, 8.462], [0.603, 9.025, 10.015], [6.169, 8.656, 5.764], [4.841, 9.188, 7.947], [3.674, 9.076, 11.94], [3.461, 5.37, 12.224], [3.032, 5.545, 5.339], [8.821, 7.913, 5.641], [7.364, 7.682, 6.308], [7.902, 3.769, 6.493], [8.58, 7.522, 10.376], [3.284, 1.936, 10.423], [0.332, 0.782, 6.383], [10.494, 8.426, 7.673], [4.293, 2.046, 9.208], [10.331, 9.633, 8.762], [9.469, 2.91, 8.489], [9.217, 3.996, 10.85], [4.723, 3.605, 9.089], [5.534, 5.74, 10.708], [5.468, 0.924, 9.388], [10.488, 4.592, 6.785], [1.016, 7.548, 5.374], [10.3, 3.517, 9.763], [3.54, 8.05, 6.002], [9.413, 3.357, 6.928], [4.828, 6.17, 12.155], [7.809, 4.426, 12.869], [0.295, 0.471, 7.986], [0.755, 2.537, 10.574], [10.304, 8.426, 6.043], [4.671, 7.823, 12.223], [1.853, 0.997, 5.947], [0.896, 9.332, 11.556], [5.836, 5.95, 13.424], [2.885, 0.969, 13.784], [5.663, 3.187, 15.185], [1.972, 1.82, 11.315], [9.912, 2.078, 6.061], [6.963, 6.157, 6.004], [6.734, 3.421, 10.669], [0.759, 4.725, 9.248], [3.625, 4.202, 6.106], [1.872, 6.428, 7.505], [2.182, 8.44, 12.047], [7.809, 8.484, 9.352], [3.937, 9.557, 10.42], [5.926, 4.475, 9.744], [1.447, 0.327, 11.484], [3.558, 1.579, 7.875], [3.666, 2.724, 5.416], [3.682, 1.589, 15.012], [5.164, 9.819, 9.402], [3.835, -0.188, 13.003], [4.324, 0.111, 5.801], [2.386, 6.914, 6.021], [5.187, 4.408, 6.473], [7.48, 7.823, 7.907], [7.996, 3.274, 11.688], [4.714, 9.126, 6.345], [2.556, 3.998, 7.329], [-0.232, 9.087, 12.663], [9.838, 4.58, 15.13], [4.474, 2.497, 16.093], [2.474, 2.212, 12.8], [6.7, 4.818, 6.85], [1.29, 4.928, 7.741], [8.28, 1.813, 12.191], [8.76, 9.791, 9.127], [5.405, 5.096, 22.523], [0.155, 7.85, 20.762], [3.685, 5.02, 18.286], [0.147, 5.123, 20.571], [1.651, 7.621, 15.006], [-0.197, 4.378, 16.712], [0.437, 4.65, 14.027], [3.659, 7.852, 20.751], [3.658, -0.123, 20.566], [5.406, -0.154, 22.518], [9.141, 8.829, 15.249], [1.903, 5.098, 22.517], [8.908, 8.97, 21.06], [7.154, 1.133, 22.155], [6.499, 6.727, 15.835], [7.154, 6.382, 22.153], [0.345, -0.009, 18.337], [0.862, 9.533, 16.659], [1.834, 4.155, 18.836], [3.655, 1.135, 22.149], [3.654, 2.601, 20.76], [3.645, 0.042, 18.355], [7.231, 4.346, 16.84], [8.905, 7.535, 22.587], [7.06, 8.844, 17.004], [7.24, -0.266, 18.432], [5.403, 7.538, 22.574], [6.966, 5.19, 18.567], [3.655, 6.387, 22.144], [9.022, 9.477, 18.859], [5.403, 2.287, 22.584], [5.379, 9.351, 18.876], [0.151, 2.598, 20.76], [8.902, 5.093, 22.523], [7.161, 7.847, 20.762], [0.48, 9.17, 14.618], [8.9, 3.717, 21.053], [8.902, 2.285, 22.58], [3.679, 9.12, 16.877], [8.876, 3.919, 18.9], [8.536, 7.44, 16.456], [1.902, 3.718, 21.053], [7.371, 1.459, 17.639], [1.908, 7.537, 22.574], [1.956, 7.782, 17.074], [8.908, -0.155, 22.532], [8.711, 2.801, 17.12], [1.857, 6.27, 18.723], [1.903, 2.286, 22.58], [1.908, 8.97, 21.049], [7.161, -0.129, 20.575], [3.656, 5.122, 20.567], [3.61, 6.532, 16.836], [0.153, 1.134, 22.152], [1.91, -0.154, 22.516], [1.964, 9.002, 18.893], [-0.406, 1.474, 17.389], [8.528, 6.485, 18.35], [6.878, 4.728, 14.84], [5.405, 3.718, 21.054], [7.152, 2.594, 20.76], [0.152, 6.384, 22.151], [5.347, 3.963, 18.978], [0.031, 7.035, 17.103], [7.152, 5.121, 20.571], [-0.079, 5.471, 18.416], [3.676, 3.743, 16.763], [2.01, 1.082, 18.666], [0.151, -0.125, 20.571], [1.547, 0.263, 14.285], [5.412, 8.97, 21.049], [5.243, 7.826, 17.137], [8.727, 3.344, 15.081], [4.667, 1.396, 17.324], [7.58, -0.004, 12.828], [5.437, 6.508, 18.579], [6.726, 8.254, 13.79], [8.178, 6.167, 11.748], [2.145, 5.906, 13.697], [8.785, 5.874, 15.093]]}, "run_times": ["melt and quench of 2 cells with the learned potential PET-MAD, 64 runs (152 atoms): 1,968 to 5,319 s each on 4 vCPUs (AMD EPYC, Intel Xeon).", "r²SCAN relaxation, 122 runs (152 atoms): 125 to 1,780 s each on 16 vCPUs (AMD EPYC, Intel Xeon).", "HSE06 single point, 4 runs (152 atoms): 335 to 426 s each on 16 vCPUs (AMD EPYC)."]}